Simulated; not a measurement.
{"formula": "LiCoBO3", "space_group": "P-1", "property": "band gap", "method": {"name": "HSE06, without phonons or spin–orbit coupling", "program": "our DFT code", "known_error": "In our tests on 44 magnetic insulators of 3d metals, HSE06 missed the measured gap, mostly an edge of absorption, by 0.7 eV on average, and was usually too wide."}, "notes": ["Whether the gap is direct is judged in the zone of the magnetic cell, which is twice as large as the crystal's primitive cell and folds its bands.", "Excitations within a partly filled d shell can absorb light far below this gap.", "The remaining notes are on the crystal's structure and ground state.", "r²SCAN+U can choose the wrong magnetic order, or give one to a crystal that really has none."], "structure": {"cell": {"a": 5.112, "b": 5.109, "c": 5.995, "alpha": 62.89, "beta": 64.57, "gamma": 60.06}, "sites": [["Li", "2i", 0.1244, 0.2622, 0.1752], ["Co", "2i", 0.2528, 0.1124, 0.7235], ["B", "2i", 0.42, 0.5781, 0.2384], ["O", "2i", 0.1758, 0.8634, 0.184], ["O", "2i", 0.2933, 0.4318, 0.7952], ["O", "2i", 0.3783, 0.295, 0.3189]], "relaxed_in": "r²SCAN+U (U = 2.3 eV on Co)", "starting_structure": "a calculated one from the Alexandria database"}, "values": {"band_gap_eV": 4.96, "gap_type": "direct", "least_direct_gap_eV": 4.96, "sizes_of_the_largest_moments_within_atomic_spheres_μB": {"Co": 2.54}}, "ground_state": {"method": "r²SCAN+U", "program": "our DFT code", "energy_above_hull_meV_per_atom": 0, "band_gap_eV": 3.84, "magnetic_order": "antiferromagnetic"}, "repeats": [{"of": "a hybrid functional", "report": ["VASP repeated HSE06 on the ground state's structure, at the same band edges, and found a gap of 4.99 eV. It ran on a coarse k-mesh. Its gap is corrected by the change in our DFT code's from that mesh to a finer one, which is under 0.01 eV and is included in that figure.", "Moments in HSE06: Co 2.55 (2.53 before) μB, with a net moment of 0.00 μB per formula unit."], "run_times": {"this_calculation": ["Our DFT code, HSE06 single point with band energies (24 atoms, 4 k-points, bands at 2 k-points, spin-polarised): 10 s on 16 vCPUs (AMD EPYC)."]}}], "run_times": {"this_property": ["Our DFT code, HSE06 single point with band energies (24 atoms, 24 k-points, bands at 7 k-points, spin-polarised): 48 s on 16 vCPUs (Intel Xeon)."]}}